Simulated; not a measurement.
{"formula": "SmMnB4", "space_group": "Pbam", "property": "electric field gradients and quadrupole couplings", "method": {"name": "r²SCAN", "program": "our DFT code", "known_error": "In our tests on 74 crystals, none a known magnet or with a U, 83 quadrupole couplings lay typically 10% from the measured ones, but small ones can be far off, and in four salts with nearly degenerate d orbitals Fe's Mössbauer splittings were mostly 1.6 to 3 times too large."}, "notes": ["The gradients are for atoms at rest. Vzz is the tensor's principal value of largest size. A coupling is the size of eQVzz/h, for the isotope's tabulated quadrupole moment Q (Stone, IAEA, INDC(NDS)-0833, 2021). A site's number counts its element's sites in the structure's order.", "In our tests on five metals of lanthanides with 4f in the core, each relaxed in both codes, our DFT code's and VASP's gradients at atoms other than the lanthanide and Pt differed by up to a quarter, and small ones and their asymmetries by more.", "Any hyperfine field from the 4f moments of Sm is left out.", "The remaining notes are on the crystal's structure and ground state.", "Sm is calculated as trivalent, with its 4f electrons held in the core, so their moment and levels are left out. Its PAW file is pslibrary's, regenerated with an added f projector that was set by agreement with VASP.", "r²SCAN can give a metal moments that are too large, or that the real one lacks, and can choose the wrong order."], "caution": "Some of these results are doubtful; see the notes after them.", "values": {"sites": {"Sm": {"Vzz_1e21_V_per_m2": null}, "Mn": {"Vzz_1e21_V_per_m2": 4.8, "asymmetry": 0.72, "isotope": "55Mn", "quadrupole_coupling_size_MHz": 38.3, "highest_NQR_line_MHz": 10.6}, "B1": {"Vzz_1e21_V_per_m2": 0.6, "asymmetry": 0.66, "Vzz_axis": "along c", "isotope": "11B", "quadrupole_coupling_size_MHz": 0.592, "highest_NQR_line_MHz": 0.317}, "B2": {"Vzz_1e21_V_per_m2": 0.88, "asymmetry": 0.06, "Vzz_axis": "along c", "isotope": "11B", "quadrupole_coupling_size_MHz": 0.864, "highest_NQR_line_MHz": 0.432}, "B3": {"Vzz_1e21_V_per_m2": 0.63, "asymmetry": 0.42, "Vzz_axis": "along c", "isotope": "11B", "quadrupole_coupling_size_MHz": 0.618, "highest_NQR_line_MHz": 0.318}, "B4": {"Vzz_1e21_V_per_m2": 0.36, "asymmetry": 0.4, "Vzz_axis": "along c", "isotope": "11B", "quadrupole_coupling_size_MHz": 0.351, "highest_NQR_line_MHz": 0.18}}}, "structure": {"cell": {"a": 6.009, "b": 11.653, "c": 3.481}, "sites": [["Sm", "4g", 0.1259, 0.1511, 0], ["Mn", "4g", 0.132, 0.4143, 0], ["B", "4h", 0.023, 0.6893, 0.5], ["B", "4h", 0.1114, 0.5459, 0.5], ["B", "4h", 0.1395, 0.9672, 0.5], ["B", "4h", 0.218, 0.8159, 0.5]], "relaxed_in": "r²SCAN", "starting_structure": "a calculated one from the Materials Project"}, "ground_state": {"method": "r²SCAN", "program": "our DFT code", "energy_above_hull_meV_per_atom": 0, "magnetic_order_without_4f_moments": "antiferromagnetic"}, "notes_on_the_results": {"notes": ["In 10²¹ V/m², Vzz comes out as −3.61 (asymmetry 0.59) at Sm. That isn't given as a value, since the 4f electrons are frozen as a round shell, which leaves out their own gradient.", "By Löwdin's projections, B1's p orbital along the axis of Vzz holds 0.87 electrons, and the two across it 0.86 each on average; B2's p orbital along the axis of Vzz holds 0.89 electrons, and the two across it 0.88 each on average; B3's p orbital along the axis of Vzz holds 0.87 electrons, and the two across it 0.86 each on average. These counts move charge from anions to cations, so they compare only between sites with like neighbours, and to about 0.03 electron. In our tests an imbalance of under 0.2 electron followed the gradient poorly.", "At Mn, a coarser mesh of k-points may change the gradient by up to a quarter, or by 0.04 × 10²¹ V/m² where it is small.", "The gradients are those of the magnetic state, whose order, uneven filling of the orbitals or slight distortion can give a site a gradient or an asymmetry that the structure's symmetry forbids. Where it makes a site's atoms differ, the largest is given. Vzz runs from +0.56 to +0.60 at B1, from +0.58 to +0.63 at B3, from +0.32 to +0.36 at B4, from −3.61 to −2.99 at Sm and from −4.69 to +4.80 at Mn. An NQR line leaves out the hyperfine field of that order, which would split it.", "The remaining notes are on the crystal's structure and ground state.", "Learned potentials relaxed some other structures of this formula and put them higher, and DFT didn't calculate them, so one may still be lower."]}, "run_times": {"this_property": ["Our DFT code, r²SCAN single point with electric field gradients, 2 runs (48 atoms, spin-polarised): 59 s (120 k-points) and 80 s (216 k-points) on 16 vCPUs (AMD EPYC).", "Our DFT code, r²SCAN single point (48 atoms, 192 k-points, spin-polarised): 2.0 min on 16 vCPUs (AMD EPYC).", "Together these used 69 vCPU-minutes."]}}